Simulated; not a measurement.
{"material": "amorphous SiO₂/largely crystalline HfO₂ with an oxide layer of 75% Sc and 25% Ba", "family": "dipole layers between amorphous silica and largely crystalline hafnia", "design": {"dopant": "Ba", "codopant": "Sc", "share": 75}, "added_cations_1e14_per_cm2": {"Ba": 1.81, "Sc": 5.44}, "method": "Learned potentials made this structure. NEP89 quenched the two films, and PET-MAD relaxed them, and then, with every mass set to 25 u, melted the middle of the stack at 5000 K, held it at 3200 K for 4.5 ps, cooled it to 1400 K in 9 ps and then to 100 K, and relaxed it. r²SCAN at 500 eV (PAW, Γ point, dipole correction) then relaxed it for up to 12 steps, towards 0.12 eV/Å. Atoms tagged 0 stayed where the potentials put them, and those tagged 2 moved as one body. The undoped stacks' and crystalline oxides' values were calculated beforehand in the DFT code, with the same PAW files. A threshold shift is the vacuum step of a blank, which is the same stack with a layer of HfO₂, less this stack's.", "check_against_measurements": "This method missed its check: for six elements, differences between mean shifts were 0.32 V off, where 0.25 was allowed and predicting no change gives 0.44. That supports a large change's direction, and not its size. The other quantities are unchecked. No measured shift was compared for Ba. Measured with Sc alone, in other stacks: −0.05 V for a whole film of its oxide, with fixed charge taken out (Adachi et al., ECS Transactions 11(4), 157, 2007).", "limits": "There is no silicon channel, gate metal or fixed charge, and the layer was put at the interface by hand. The potentials have no explicit long-range electrostatics. PET-MAD's energies favour large dipoles more than r²SCAN's do, so it probably exaggerates differences between layers. The slab's free faces can set its gap. The melt's height is fixed by an assumed volume for each oxide, which the added thickness mostly repeats.", "note": "This is one small glass. Its step scatters from glass to glass by 0.6 to 1.2 V, depending on the layer, so only the mean of many is a prediction. A state's shares are as the DFT code divides it among the atoms, and another division would give other shares.", "zero_of_the_shifts": "The blank only adds HfO₂ to HfO₂, which should shift nothing, yet its vacuum step lies 0.26 ± 0.05 V from that of the stack with no layer, for an unknown cause. So the zero of these shifts is unsure by about that much, and those from the blank were mostly more negative than the measured ones.", "threshold_shift_of_all_cells_V": {"mean": -0.555, "standard_error": 0.081, "cells": 128, "mean_from_the_stack_with_no_layer": -0.291}, "r2SCAN": {"vacuum_step_hafnia_less_silica_eV": -1.35, "slab_gap_eV": 4.065, "highest_filled_state_shares": {"O": 0.94, "Si": 0.04, "Hf": 0.0, "Sc": 0.0, "Ba": 0.01}, "lowest_empty_state_shares": {"O": 0.39, "Si": 0.0, "Hf": 0.6, "Sc": 0.0, "Ba": 0.0}, "threshold_shift_V": 0.382, "largest_force_left_eV_per_angstrom": 0.568, "dopants": {"Ba": {"effective_coordination_number": 4.99, "oxygen_bond_angstrom": 2.722, "share_of_its_oxygens_on_Si": 0.45, "share_of_its_oxygens_on_Hf": 0.55}, "Sc": {"effective_coordination_number": 4.69, "oxygen_bond_angstrom": 2.033, "share_of_its_oxygens_on_Si": 0.36, "share_of_its_oxygens_on_Hf": 0.73}}, "Si_O_Si_bridges": 42, "oxygens_on_one_Si": 12, "O_O_bonds": 0}, "structure_from_the_learned_potentials": {"cell_angstrom": [10.5, 10.5, 29.0], "elements": "O O O Si O O Si O O Si Si Si O O Si Si O Si O Si O Si Si Si O O Si O Si O O O Si Si O O Si O O Si O O Si O O O O O O O O O O Si O Si Si O O Si O O O O O O O O Si O O O O Hf Hf O O O O O O O O Hf Hf O O Hf O O O Hf O O O O Hf Hf O O O O Hf O Hf O O O Hf O Hf Hf O O O O O Hf Hf Hf O O O Hf Hf O O Hf O Hf O O O Hf O Hf O O O O Hf O Hf O Sc O O O O O O O Sc O Ba O Sc Sc Sc Sc O Ba O", "tags": "0110111100111100010000100000110111010111101111010000110011100111100010102121122122212112121111111122221112222122121112211221221112222211211222111111111111111111111", "positions_angstrom": [[9.99, 1.163, 5.369], [5.112, 1.259, 14.059], [5.005, 10.016, 10.294], [6.334, 0.602, 7.158], [10.485, 8.558, 9.301], [6.726, 7.201, 12.244], [7.201, 7.295, 16.573], [1.003, 9.761, 11.545], [8.33, 4.993, 7.861], [7.31, 4.896, 9.125], [0.072, 1.728, 9.252], [4.195, 8.68, 9.746], [9.039, 1.422, 9.679], [0.542, 2.78, 10.453], [10.016, 8.405, 7.749], [2.273, 7.023, 6.979], [2.165, 5.665, 6.081], [7.668, 7.38, 10.944], [5.89, 4.426, 8.445], [10.462, 2.546, 6.158], [2.137, 4.033, 8.15], [7.879, 7.685, 5.935], [3.473, 4.638, 12.156], [8.198, 4.75, 6.244], [9.816, 9.944, 7.248], [5.176, 10.099, 6.606], [4.969, 8.501, 6.828], [7.59, 0.715, 6.14], [4.894, 2.864, 13.977], [7.144, 6.32, 9.824], [8.616, 7.689, 7.373], [4.074, 3.146, 12.541], [10.396, 3.13, 11.907], [6.613, 10.251, 10.075], [2.608, 6.528, 8.504], [8.908, 2.424, 12.094], [9.007, 10.452, 5.923], [0.647, 2.459, 13.196], [3.078, 4.738, 10.575], [8.058, 2.192, 10.706], [1.011, 6.978, 12.375], [3.49, 7.952, 6.384], [5.105, 7.236, 12.327], [6.872, 1.118, 10.941], [7.691, 3.68, 10.157], [3.772, 3.368, 15.124], [8.546, 9.016, 5.172], [8.015, 5.947, 16.233], [6.987, 0.029, 8.523], [0.841, 7.789, 7.028], [8.214, 6.169, 5.401], [1.482, 3.083, 5.797], [4.408, 7.585, 10.894], [0.052, 6.138, 11.41], [6.249, 7.796, 6.09], [5.566, 3.624, 7.046], [2.131, 5.202, 9.332], [4.6, 5.719, 12.554], [1.065, 0.488, 9.237], [2.477, 4.132, 6.565], [10.492, 2.224, 7.74], [6.244, 3.709, 14.12], [9.185, 6.986, 11.238], [2.652, 9.056, 9.573], [10.146, 4.704, 12.105], [5.664, 2.043, 7.358], [4.088, 3.887, 6.418], [4.992, 8.235, 8.417], [1.12, 9.543, 9.999], [6.736, 4.058, 5.998], [0.706, 5.673, 9.978], [9.41, 3.754, 5.814], [3.528, 0.333, 21.815], [8.902, 0.265, 19.731], [2.115, 5.589, 22.299], [8.485, 0.608, 14.942], [2.219, 9.012, 20.207], [8.736, 2.091, 23.779], [8.738, 9.087, 23.78], [4.677, 5.838, 19.832], [1.0, 0.34, 22.014], [6.251, 3.841, 22.015], [0.678, 9.09, 23.826], [6.257, 5.221, 18.842], [10.032, 0.339, 23.406], [3.469, 6.389, 14.996], [6.869, 7.213, 18.297], [2.116, 9.089, 22.3], [0.783, 2.036, 15.963], [8.737, 5.591, 23.782], [5.142, 0.657, 18.916], [1.235, 2.299, 17.934], [7.745, 2.117, 20.196], [5.841, 7.252, 15.778], [7.73, 3.832, 18.185], [10.174, 1.803, 19.278], [3.211, 7.278, 19.604], [9.075, 3.636, 19.627], [8.78, 7.334, 21.822], [3.486, 9.087, 23.773], [8.78, 0.335, 21.823], [0.678, 2.09, 23.827], [1.594, 6.781, 14.274], [5.301, 9.79, 16.425], [10.0, 5.385, 16.616], [6.252, 0.342, 22.014], [3.527, 3.837, 21.816], [0.999, 3.839, 22.011], [4.78, 7.339, 23.401], [7.884, 5.53, 20.156], [7.368, 9.091, 22.307], [2.114, 2.091, 22.299], [7.433, 9.128, 20.131], [5.926, 2.09, 23.828], [2.774, 3.648, 17.861], [1.432, 4.91, 15.763], [10.493, 4.035, 18.209], [4.779, 0.339, 23.4], [10.032, 3.839, 23.405], [3.518, 5.172, 16.529], [5.466, 4.906, 17.019], [1.001, 7.339, 22.013], [6.253, 7.341, 22.016], [3.444, 3.981, 19.766], [4.78, 3.839, 23.4], [5.926, 5.589, 23.828], [2.171, 5.542, 20.213], [6.175, 9.451, 18.213], [5.318, 3.454, 19.375], [7.366, 2.091, 22.306], [3.485, 2.088, 23.77], [3.487, 5.591, 23.771], [0.68, 5.588, 23.826], [10.032, 7.339, 23.405], [2.497, 2.136, 20.089], [8.703, 7.504, 19.594], [3.529, 7.335, 21.815], [7.678, 0.402, 18.169], [9.892, 9.125, 19.273], [8.777, 3.838, 21.823], [7.367, 5.59, 22.308], [5.926, 9.092, 23.827], [3.306, 0.133, 19.563], [4.493, 8.786, 19.126], [7.063, 4.05, 15.854], [2.196, 8.648, 14.767], [4.657, 8.383, 13.369], [2.076, 0.471, 18.05], [6.436, 2.203, 16.447], [9.748, 6.615, 18.214], [9.1, 3.793, 15.528], [3.021, 6.691, 17.707], [1.855, 3.38, 14.594], [7.87, 8.747, 16.696], [3.014, 10.389, 12.7], [7.47, 8.936, 10.487], [9.592, 2.098, 14.659], [6.475, 2.078, 18.434], [4.22, 8.272, 15.329], [6.526, 0.578, 15.374], [2.209, 4.806, 13.163], [10.484, 9.29, 16.525], [10.481, 6.961, 15.421]]}, "structure_after_r2SCAN": {"cell_angstrom": [10.5, 10.5, 29.0], "elements": "O O O Si O O Si O O Si Si Si O O Si Si O Si O Si O Si Si Si O O Si O Si O O O Si Si O O Si O O Si O O Si O O O O O O O O O O Si O Si Si O O Si O O O O O O O O Si O O O O Hf Hf O O O O O O O O Hf Hf O O Hf O O O Hf O O O O Hf Hf O O O O Hf O Hf O O O Hf O Hf Hf O O O O O Hf Hf Hf O O O Hf Hf O O Hf O Hf O O O Hf O Hf O O O O Hf O Hf O Sc O O O O O O O Sc O Ba O Sc Sc Sc Sc O Ba O", "tags": "0110111100111100010000100000110111010111101111010000110011100111100010102121122122212112121111111122221112222122121112211221221112222211211222111111111111111111111", "positions_angstrom": [[9.99, 1.163, 5.369], [5.142, 0.945, 13.751], [5.046, 9.963, 10.322], [6.334, 0.602, 7.158], [10.486, 8.539, 9.3], [6.792, 7.116, 12.226], [7.25, 6.788, 16.569], [0.906, 9.754, 11.558], [8.33, 4.993, 7.861], [7.31, 4.896, 9.125], [0.078, 1.697, 9.236], [4.219, 8.647, 9.773], [9.043, 1.394, 9.655], [0.545, 2.773, 10.401], [10.016, 8.405, 7.749], [2.273, 7.023, 6.979], [2.165, 5.665, 6.081], [7.74, 7.361, 10.941], [5.89, 4.426, 8.445], [10.462, 2.546, 6.158], [2.137, 4.033, 8.15], [7.879, 7.685, 5.935], [3.559, 4.458, 12.048], [8.198, 4.75, 6.244], [9.816, 9.944, 7.248], [5.176, 10.099, 6.606], [4.969, 8.501, 6.828], [7.59, 0.715, 6.14], [4.976, 2.555, 13.729], [7.191, 6.33, 9.809], [8.616, 7.689, 7.373], [4.183, 2.963, 12.321], [10.422, 3.074, 11.872], [6.644, 10.227, 10.079], [2.608, 6.528, 8.504], [8.929, 2.385, 12.06], [9.007, 10.452, 5.923], [0.693, 2.28, 13.064], [3.118, 4.688, 10.503], [8.068, 2.178, 10.681], [1.142, 6.851, 12.348], [3.49, 7.952, 6.384], [5.175, 7.066, 12.296], [6.892, 1.099, 10.933], [7.706, 3.671, 10.143], [3.879, 3.011, 14.918], [8.546, 9.016, 5.172], [7.998, 5.494, 16.002], [6.987, 0.029, 8.523], [0.841, 7.789, 7.028], [8.214, 6.169, 5.401], [1.482, 3.083, 5.797], [4.443, 7.542, 10.916], [0.103, 6.074, 11.409], [6.249, 7.796, 6.09], [5.566, 3.624, 7.046], [2.138, 5.188, 9.315], [4.7, 5.534, 12.439], [1.072, 0.453, 9.224], [2.477, 4.132, 6.565], [10.492, 2.224, 7.74], [6.355, 3.336, 13.927], [9.253, 6.955, 11.262], [2.665, 9.031, 9.7], [10.206, 4.647, 12.128], [5.664, 2.043, 7.358], [4.088, 3.887, 6.418], [4.992, 8.235, 8.417], [1.098, 9.528, 10.02], [6.736, 4.058, 5.998], [0.709, 5.628, 9.958], [9.41, 3.754, 5.814], [3.652, -0.241, 21.657], [8.931, -0.304, 19.552], [2.24, 5.015, 22.142], [8.542, 0.204, 14.712], [2.315, 8.462, 20.053], [8.86, 1.517, 23.621], [8.862, 8.513, 23.622], [4.752, 5.301, 19.58], [1.125, -0.234, 21.856], [6.376, 3.267, 21.857], [0.803, 8.516, 23.668], [6.386, 4.67, 18.705], [10.156, -0.235, 23.249], [3.601, 6.012, 14.921], [7.168, 6.654, 18.275], [2.241, 8.515, 22.142], [0.916, 1.588, 15.767], [8.861, 5.017, 23.624], [5.192, 0.11, 18.696], [1.333, 1.779, 17.768], [7.834, 1.553, 20.016], [5.646, 7.024, 16.434], [7.831, 3.286, 17.982], [10.241, 1.226, 19.046], [3.278, 6.736, 19.436], [9.166, 3.066, 19.436], [8.904, 6.76, 21.664], [3.611, 8.513, 23.615], [8.904, -0.239, 21.665], [0.802, 1.516, 23.669], [1.683, 6.368, 14.218], [5.315, 9.544, 16.136], [10.064, 4.908, 16.447], [6.377, -0.232, 21.856], [3.651, 3.263, 21.658], [1.123, 3.265, 21.854], [4.904, 6.765, 23.243], [8.002, 4.92, 20.021], [7.492, 8.516, 22.149], [2.239, 1.516, 22.141], [7.578, 8.571, 20.017], [6.05, 1.516, 23.67], [2.882, 3.142, 17.692], [1.535, 4.512, 15.652], [10.58, 3.488, 18.025], [4.904, -0.236, 23.242], [10.156, 3.265, 23.248], [3.635, 4.743, 16.425], [5.584, 4.412, 16.866], [1.126, 6.765, 21.855], [6.377, 6.767, 21.858], [3.561, 3.42, 19.603], [4.904, 3.265, 23.242], [6.051, 5.015, 23.67], [2.28, 4.97, 20.061], [6.161, 8.908, 17.842], [5.443, 2.912, 19.219], [7.491, 1.517, 22.148], [3.609, 1.514, 23.612], [3.611, 5.017, 23.613], [0.804, 5.014, 23.668], [10.156, 6.765, 23.248], [2.592, 1.579, 19.91], [8.857, 6.967, 19.488], [3.653, 6.761, 21.657], [7.719, -0.178, 17.977], [9.982, 8.597, 19.062], [8.901, 3.264, 21.665], [7.491, 5.016, 22.15], [6.05, 8.518, 23.67], [3.378, -0.417, 19.369], [4.529, 8.239, 18.844], [7.146, 3.555, 15.696], [2.217, 8.245, 14.79], [4.752, 8.096, 13.459], [2.168, -0.062, 17.849], [6.502, 1.722, 16.242], [9.829, 6.063, 18.049], [9.183, 3.335, 15.374], [2.949, 6.198, 17.568], [1.954, 3.009, 14.473], [7.889, 8.242, 16.447], [2.999, 9.993, 12.745], [7.524, 8.924, 10.506], [9.705, 1.665, 14.493], [6.55, 1.512, 18.234], [4.17, 7.93, 15.361], [6.557, 0.202, 15.036], [2.298, 4.548, 13.068], [10.448, 8.855, 16.335], [10.513, 6.491, 15.263]]}, "run_times": ["melt and quench of 2 cells with the learned potential PET-MAD, 64 runs (163 atoms): 2,089 to 5,390 s each on 4 vCPUs (AMD EPYC, Intel Xeon).", "r²SCAN relaxation, 128 runs (163 atoms): 116 to 1,160 s each on 16 vCPUs (AMD EPYC, Intel Xeon).", "HSE06 single point, 4 runs (163 atoms): 442 to 1,558 s each on 16 vCPUs (AMD EPYC, Intel Xeon)."]}